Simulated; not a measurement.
{"formula": "NiTe2O5", "space_group": "Pnma", "property": "effective masses", "method": {"name": "r²SCAN+U without spin–orbit coupling or phonons, as the bare bands' conductivity masses, averaged over each edge's carriers at 300 K", "program": "The DFT code and BoltzTraP2 26.3.1"}, "notes": ["A carrier's mass is the harmonic mean over directions.", "The distance to the next band is the least at one k-point, among the states within 0.1 eV of the edge.", "Spin–orbit coupling on its heavy atoms can change the masses markedly.", "The moments are held in their order, which a real crystal may have lost at 300 K. Another order, even of nearly the same energy, can halve or double a heavy mass.", "Values are capped at 50 mₑ. A heavier mass is only rough, and the interpolation's noise can make it far too light.", "These masses can depend strongly on the U, and with the same U two codes differed by a quarter in one of our tests. Real carriers in such a crystal may hop as small polarons, which are left out.", "Coordinates of k are in the reciprocal axes of the conventional cell.", "The remaining notes are on the crystal's structure and ground state.", "In our tests on oxides of divalent Mn or Ni, the gap in r²SCAN with a U was mostly too narrow, by up to 1.8 eV.", "r²SCAN+U can choose the wrong magnetic order, or give one to a crystal that really has none."], "caution": "Some of these results are doubtful; see the notes after them.", "values": {"electron_mass_mₑ": 1.8, "electron_masses_by_direction_mₑ": {"along b": 1.1, "along a": 1.6, "along c": 8.2}, "electron_density_of_states_mass_mₑ": 2.8, "effective_density_of_conduction_states_at_300_K_per_cm3": 1.2e+20, "conduction_bottom_at": "zone-boundary point k = (0, 0, 0.5)", "distance_to_the_next_conduction_band_of_its_spin_eV": 0.03, "hole_mass_mₑ": 3.2, "hole_masses_by_direction_mₑ": {"along b": 2.1, "along a": 2.2, "along c": "over 50"}, "hole_density_of_states_mass_mₑ": 4.5, "effective_density_of_valence_states_at_300_K_per_cm3": 2.4e+20, "valence_top_at": "Γ", "distance_to_the_next_valence_band_of_its_spin_eV": 0.0}, "structure": {"cell": {"a": 8.915, "b": 12.133, "c": 8.511}, "sites": [["Ni", "8d", 0.0184, 0.1228, 0.0152], ["Te", "4c", 0.107, 0.25, 0.7002], ["Te", "4c", 0.3363, 0.25, 0.1811], ["Te", "8d", 0.1485, 0.5128, 0.3381], ["O", "4c", 0.1243, 0.25, 0.1541], ["O", "4c", 0.4685, 0.25, 0.6309], ["O", "8d", 0.0091, 0.6286, 0.4021], ["O", "8d", 0.1162, 0.5137, 0.1198], ["O", "8d", 0.1534, 0.6302, 0.8218], ["O", "8d", 0.1906, 0.1129, 0.8533]], "relaxed_in": "r²SCAN+U (U = 2.4 eV on Ni)", "starting_structure": "a measured one from the Crystallography Open Database"}, "ground_state": {"method": "r²SCAN+U", "program": "dft", "energy_above_hull_meV_per_atom": 8, "magnetic_order": "antiferromagnetic"}, "notes_on_the_results": {"notes": ["The valence band comes within 0.02 eV of its top at the zone-boundary point k = (0, 0, 0.5) too.", "Holes, whose edge lies at Γ: 2.10 mₑ along b, 2.20 along a and 84 along c, with a harmonic mean of 3.19. Their band comes within 0.02 eV of that edge at the zone-boundary point k = (0, 0, 0.5), where the gap counts as direct. Their density-of-states mass, with all bands and valleys, is 4.45 mₑ. At the edge's own wavevector, the next band of its spin lies 0.10 eV lower. Among the states within 0.1 eV of the edge, that vertical distance falls to zero."], "on_the_method": {"known_error": "We have no test on magnets or on bands as narrow as its holes', whose masses depend strongly on the functional and the U, and whose real carriers often hop as small polarons."}}, "run_times": {"this_property": ["r²SCAN+U single point with band energies, 11 runs (64 atoms, 54 k-points, spin-polarised): from 89 s (bands at 1 k-point) to 7.5 min (bands at 160 k-points) on 16 vCPUs, summing to 51 min.", "BoltzTraP2, band interpolation and Boltzmann transport (64 atoms, 30 bands, 470 irreducible k-points): 14 s on 4 vCPUs (Intel Xeon).", "Together these used 14 vCPU-hours."]}}